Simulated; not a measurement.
{"formula": "TiNiPdCu", "space_group": "I-4m2", "property": "relaxed structure and formation energy", "method": {"name": "r²SCAN", "program": "dft", "known_error": "On alloys and other crystals with few anions or none in our tests, it missed measured formation enthalpies by 0.05 eV per atom and volumes by 1.5% on average. Its competing phases and elements may have used any of our builds. Put on one zero, their energies agreed within 0.13 meV per atom in nine of ten, but about one magnetic run in fifty ended in another state."}, "notes": ["A learned potential took the relaxation's first steps, and DFT finished it. No distortion of lower symmetry was looked for, except any that an order of spins or orbitals brings, so the crystal may be unstable against one.", "The hull is built from a list of measured and predicted phases of these elements, in the same method. Most of those were relaxed by a learned potential and then loosely by DFT, which in a few left the potential's cell as it was.", "In our tests the cohesive energies of 22 transition metals missed by 0.4 eV per atom on average, and a compound carries its elements' errors in proportion.", "The states at the Fermi level are averaged over about 0.1 eV.", "Our list of phases has no other structure of this formula, so none was compared."], "values": {"formation_energy_eV_per_atom": -0.412, "energy_above_hull_meV_per_atom": 35, "cohesive_energy_eV_per_atom": 4.74, "band_gap_eV": 0.0, "states_at_fermi_level_per_eV_per_atom": 0.43, "unenhanced_sommerfeld_coefficient_mJ_per_K2_per_mol_of_atoms": 1.02, "density_g_per_cm3": 8.86, "volume_Å3_per_atom": 12.95, "magnetic_order": "none", "dimensions_of_bonding": 3, "is_polar": false, "nearest_neighbours_Å": {"Ni–Cu": 2.63, "Ti–Ni": 2.63, "Ti–Pd": 2.63}, "neighbours": {"Ti": "4 Ni at 2.63 Å, 4 Pd at 2.63 Å and 4 Cu at 2.66 Å [cuboctahedron]", "Ni": "4 Ti at 2.63 Å, 4 Cu at 2.63 Å and 4 Pd at 2.66 Å [cuboctahedron]", "Pd": "4 Ti at 2.63 Å, 4 Cu at 2.63 Å and 4 Ni at 2.66 Å [cuboctahedron]", "Cu": "4 Ni at 2.63 Å, 4 Pd at 2.63 Å and 4 Ti at 2.66 Å [cuboctahedron]"}, "shortest_distances_of_other_pairs_Å": {"Ti–Ti": 3.76, "Ni–Ni": 3.76, "Pd–Pd": 3.76, "Cu–Cu": 3.76}, "lowest_mixture_of_other_formulas": [{"formula": "TiNi3", "space_group": "P6_3/mmc", "share_of_atoms": 0.333, "formation_energy_eV_per_atom": -0.465, "structure_is_from": "the Materials Project"}, {"formula": "TiPd2Cu", "space_group": "I4/mmm", "share_of_atoms": 0.333, "formation_energy_eV_per_atom": -0.532, "structure_is_from": "Alexandria"}, {"formula": "TiPdCu", "space_group": "Pnma", "share_of_atoms": 0.25, "formation_energy_eV_per_atom": -0.456, "structure_is_by_analogy": true}, {"formula": "Cu", "share_of_atoms": 0.083}], "energy_above_that_mixture_meV_per_atom": 35}, "structure": {"cell": {"a": 3.758, "c": 7.338}, "sites": [["Ti", "2a", 0, 0, 0], ["Ni", "2c", 0, 0.5, 0.25], ["Pd", "2d", 0, 0.5, 0.75], ["Cu", "2b", 0, 0, 0.5]], "relaxed_in": "r²SCAN", "before_relaxation": {"source": "a calculated one from the Alexandria database", "space_group": "I-4m2", "cell": {"a": 3.794, "c": 7.424}, "sites": [["Ti", "2a", 0, 0, 0], ["Ni", "2c", 0, 0.5, 0.25], ["Pd", "2d", 0, 0.5, 0.75], ["Cu", "2b", 0, 0, 0.5]]}}, "notes_on_the_results": {"notes": ["The formation energy is relative to ω-Ti (lower in r²SCAN than its usual form), ferromagnetic fcc Ni, fcc Pd (ferromagnetic in r²SCAN, unlike the real metal; the moments lower that metal by about 10 meV per Pd atom) and fcc Cu.", "No lower state came from starting with parallel or opposed spins."]}, "run_times": {"relaxation_and_ground_state": ["The learned potential PET-OMat, first guess at the structure, which DFT may not use (4 atoms): 10 s on 4 vCPUs (AMD EPYC).", "r²SCAN single point, 8 runs: from 6 s (4 atoms, 600 k-points, light settings) to 31 s (8 atoms, 300 k-points, spin-polarised, light settings) on 4 vCPUs (AMD EPYC), summing to 1.9 min.", "r²SCAN relaxation (4 atoms, 800 k-points, 5 steps): 14 s on 4 vCPUs (AMD EPYC).", "r²SCAN relaxation (4 atoms, 3,888 k-points, 5 steps): 16 s on 16 vCPUs (AMD EPYC).", "r²SCAN single point with band energies (4 atoms, 864 k-points, bands at 336 k-points): 18 s on 4 vCPUs (AMD EPYC).", "Together these used 15 vCPU-minutes."]}}